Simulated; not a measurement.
{"formula": "Sr4MnRe2O12", "space_group": "R-3m", "property": "effective masses", "method": {"name": "r²SCAN+U without spin–orbit coupling or phonons, as the bare bands' conductivity masses, averaged over each edge's carriers at 300 K", "program": "The DFT code and BoltzTraP2 26.3.1"}, "notes": ["A carrier's mass is the harmonic mean over directions.", "The distance to the next band is the least at one k-point, among the states within 0.1 eV of the edge.", "The masses are averaged over magnetic domains.", "Spin–orbit coupling on its heavy atoms can change the masses markedly.", "The moments are held in their order, which a real crystal may have lost at 300 K. Another order, even of nearly the same energy, can halve or double a heavy mass.", "Values are capped at 50 mₑ. A heavier mass is only rough, and the interpolation's noise can make it far too light.", "These masses can depend strongly on the U, and with the same U two codes differed by a quarter in one of our tests. Real carriers in such a crystal may hop as small polarons, which are left out.", "The remaining notes are on the crystal's structure and ground state.", "In our tests on oxides, the gap in r²SCAN with a U missed measured ones by 0.5 eV on average, and was about as often too wide as too narrow.", "r²SCAN+U can choose the wrong magnetic order, or give one to a crystal that really has none."], "caution": "Some of these results are doubtful; see the notes after them.", "values": {"electron_mass_mₑ": 2.0, "electron_masses_by_direction_mₑ": {"in the ab plane": 1.6, "along c": 4.5}, "electron_density_of_states_mass_mₑ": 3.9, "effective_density_of_conduction_states_at_300_K_per_cm3": 1.9e+20, "distance_to_the_next_conduction_band_of_its_spin_eV": 0.01, "hole_mass_mₑ": 11, "hole_masses_by_direction_mₑ": {"in the ab plane": 7.7, "along c": "over 50"}, "hole_density_of_states_mass_mₑ": 22, "effective_density_of_valence_states_at_300_K_per_cm3": 2.5e+21, "distance_to_the_next_valence_band_of_its_spin_eV": 0.0}, "structure": {"cell": {"a": 5.582, "c": 26.933}, "sites": [["Sr", "6c", 0, 0, 0.1323], ["Sr", "6c", 0, 0, 0.2919], ["Mn", "3a", 0, 0, 0], ["Re", "6c", 0, 0, 0.4223], ["O", "18h", 0.1561, 0.8439, 0.6222], ["O", "18h", 0.1624, 0.8376, 0.4568]], "relaxed_in": "r²SCAN+U (U = 1.7 eV on Mn)", "starting_structure": "a guess, made by putting other elements into a known structure and scaling its cell"}, "ground_state": {"method": "r²SCAN+U", "program": "dft", "energy_above_hull_meV_per_atom": 0, "magnetic_order": "antiferromagnetic"}, "notes_on_the_results": {"notes": ["Holes: 7.68 mₑ in the ab plane and 430 along c, with a harmonic mean of 11.4. Their density-of-states mass, with all bands and valleys, is 21.5 mₑ. At the edge's own wavevector, the next band of its spin lies 0.02 eV lower. Among the states within 0.1 eV of the edge, that vertical distance falls to zero.", "The gap of these bands, 0.77 eV, is well under HSE06's, 1.54, but HSE06 can overstate the gaps of such compounds, so either may be the nearer.", "The magnetic cell is twice as large as the crystal's primitive cell. That folds the bands, so the next band can be the same one, brought from another wavevector.", "The remaining notes are on the crystal's structure and ground state.", "A non-collinear magnetic order, of which none was calculated, is likely to be lower."], "on_the_method": {"known_error": "We have no test on magnets or on bands as narrow as its holes', whose masses depend strongly on the functional and the U, and whose real carriers often hop as small polarons."}}, "run_times": {"this_property": ["r²SCAN+U single point with band energies, 6 runs (38 atoms, 100 k-points, spin-polarised): from 34 s (bands at 1 k-point) to 5.4 min (bands at 320 k-points) on 16 vCPUs (Intel Xeon), summing to 17 min.", "BoltzTraP2, band interpolation and Boltzmann transport (38 atoms, 20 bands, 521 irreducible k-points): 8 s on 4 vCPUs (Intel Xeon).", "Together these used 4.4 vCPU-hours."]}}